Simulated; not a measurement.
{"formula": "Nb3Se5Cl7", "space_group": "P2_1/m", "property": "the band gap in the modified Becke–Johnson potential, a semilocal stand-in for a hybrid", "method": {"name": "the mBJ potential, starting from the crystal as relaxed in r²SCAN+rVV10", "program": "VASP 6.6.1", "run_in": "mBJ", "in_general": "Tran and Blaha's potential (2009) is made for gaps. It is self-consistent on the ground state's structure and magnetic order, without spin–orbit coupling. In our tests against measured gaps, it erred by 0.2 eV without bias for 29 common s–p semiconductors, where r²SCAN was 0.55 too low. mBJ averaged 0.7 too low for wide-gap insulators, 0.4 for empty d shells and 1.3 for copper(I). Open d shells can be far off. VASP gives the potential and its levels, and our own scripts find the band edges.", "caveats": ["The authors of mBJ fitted its two parameters to the measured band gaps of 23 solids, and this crystal may have been among them."]}, "values": {"band_gap_in_mBJ_in_eV": 1.48, "excess_of_the_least_direct_gap_over_the_band_gap_in_mBJ_in_eV": 0.03}, "structure": {"cell": {"a": 7.62, "b": 12.661, "c": 8.093, "beta": 106.88}, "sites": [["Nb", "2e", 0.0958, 0.25, 0.018], ["Nb", "4f", 0.4769, 0.1096, 0.4405], ["Se", "2e", 0.0719, 0.25, 0.7322], ["Se", "4f", 0.2112, 0.5298, 0.3728], ["Se", "4f", 0.3131, 0.026, 0.6548], ["Cl", "2e", 0.2103, 0.25, 0.3713], ["Cl", "2e", 0.5547, 0.25, 0.6833], ["Cl", "2e", 0.6754, 0.25, 0.3525], ["Cl", "4f", 0.1078, 0.6171, 0.9613], ["Cl", "4f", 0.3526, 0.1169, 0.0984]], "relaxed_in": "r²SCAN+rVV10", "starting_structure": "a measured one from the Crystallography Open Database"}, "notes_on_the_results": {"notes": ["Band gap in mBJ, by VASP, on the structure that r²SCAN+rVV10 gave: 1.48 eV, indirect, from the zone-boundary point k = (0.5, 0, 0) to the zone-boundary point k = (0, 0, 0.5). The least direct gap is 1.51 eV, at the zone-boundary point k = (0.5, 0, 0). Here k is in the reciprocal axes of the conventional cell.", "The potential's strength c, which follows from the cell's mean of |∇ρ|/ρ, is 1.31. Becke and Johnson's own potential has c = 1.", "Band gap in r²SCAN+rVV10 itself, by our DFT code in the ground state: 1.25 eV, indirect, from the zone-boundary point k = (0.5, 0, 0) to the zone-boundary point k = (0, 0, 0.5)."]}, "run_times": {"this_calculation": ["VASP, mBJ ground state and band-edge search (30 atoms, 12 k-points): 20 min on 16 vCPUs (AMD EPYC)."]}}